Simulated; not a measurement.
{"material": "amorphous B₆₀N₂₇H₈Si₅ at 2.475 g/cm³", "nominal_atomic_percent": {"B": 60.0, "H": 8.0, "N": 27.0, "Si": 5.0}, "how_its_cells_were_made": "Learned potentials (NEPs) cooled 6 melts of about 106 atoms (starting temperature 3500 to 4000 K) at 7.6 to 32 K/ps, at the stated density. Of several coolings of each, the amorphous one of lowest energy was annealed by the learned potential PET-MAD. The amorphous ones were 6 from NEP89. VASP, in r²SCAN+rVV10 without spin, then relaxed each glass's atoms at 0 K. Springs hindered gas molecules from forming while it was hot. The density is an input. So fast a quench leaves far more dangling bonds than a real film has, and the composition may really crystallise or unmix.", "cell": "Number 5 of 6. One cell's values scatter about the glass's.", "atoms_in_the_cell": {"B": 63, "H": 9, "N": 28, "Si": 5}, "structure": {"method": "A learned potential's quench, last relaxed in r²SCAN+rVV10 by our DFT code.", "cubic_cell_side_angstrom": 9.361, "positions_angstrom": {"B": [[8.18, 0.14, 5.04], [6.29, 3.92, 8.95], [7.76, 1.44, 6.37], [1.49, 7.08, 5.8], [4.39, 7.33, 0.29], [3.83, 2.31, 3.48], [8.08, 3.41, 4.44], [4.9, 7.29, 7.24], [0.64, 0.6, 4.26], [0.03, 2.03, 3.2], [3.66, 2.99, 5.02], [1.59, 8.26, 4.52], [1.2, 8.49, 1.99], [5.04, 3.52, 3.93], [3.85, 5.55, 3.77], [0.62, 5.51, 9.16], [6.48, 2.79, 4.49], [3.48, 7.58, 2.7], [4.93, 0.51, 5.48], [6.91, 8.76, 3.94], [6.2, 0.98, 4.38], [5.59, 2.04, 3.13], [6.13, 1.76, 5.9], [8.37, 5.96, 8.56], [6.82, 5.85, 0.99], [1.95, 3.83, 3.64], [5.58, 8.71, 1.91], [2.05, 0.53, 5.26], [2.9, 5.96, 8.36], [8.48, 2.89, 7.54], [6.32, 7.06, 4.62], [4.93, 4.33, 1.63], [2.53, 8.42, 5.98], [7.6, 4.29, 7.97], [8.99, 2.85, 5.96], [5.13, 8.32, 4.44], [8.62, 6.69, 2.46], [4.93, 6.76, 5.62], [6.8, 8.01, 8.91], [1.83, 3.82, 8.14], [4.39, 2.42, 0.16], [8.88, 1.75, 4.81], [1.53, 6.16, 3.14], [1.36, 8.24, 7.23], [9.12, 4.38, 3.41], [4.53, 0.74, 3.63], [1.13, 2.48, 7.38], [6.31, 5.85, 3.36], [1.68, 7.9, 8.85], [4.19, 8.35, 6.04], [7.6, 5.63, 6.95], [2.55, 0.71, 0.6], [4.35, 1.99, 6.25], [3.47, 1.3, 4.88], [6.66, 6.93, 6.39], [1.27, 2.2, 5.7], [7.85, 7.81, 5.12], [1.04, 0.8, 2.4], [4.73, 0.13, 8.82], [5.21, 9.04, 7.26], [8.26, 4.28, 6.39], [5.29, 3.34, 5.68], [3.02, 2.61, 2.04]], "H": [[5.53, 4.22, 6.42], [8.63, 7.07, 4.58], [6.05, 2.06, 2.03], [3.98, 6.78, 3.54], [3.11, 6.14, 1.28], [0.36, 9.1, 7.09], [8.33, 3.49, 0.97], [5.89, 2.08, 8.1], [3.77, 1.96, 7.27]], "N": [[4.11, 6.77, 8.37], [2.51, 5.13, 3.27], [9.17, 7.87, 1.89], [7.76, 9.21, 9.17], [5.6, 2.69, 8.84], [6.28, 8.02, 7.45], [0.12, 1.98, 8.44], [1.98, 1.71, 1.51], [2.73, 4.77, 7.56], [2.18, 3.53, 5.12], [6.84, 8.86, 2.43], [5.92, 4.75, 0.71], [0.15, 5.75, 3.1], [7.32, 6.71, 9.33], [3.78, 6.88, 1.45], [0.73, 3.35, 2.95], [4.49, 8.7, 3.0], [1.12, 4.13, 0.01], [7.24, 6.09, 2.34], [1.73, 6.43, 9.07], [3.92, 3.35, 1.18], [3.8, 1.08, 0.0], [5.37, 8.47, 0.43], [4.0, 5.7, 5.22], [2.0, 7.64, 3.09], [1.9, 8.79, 0.57], [5.08, 4.86, 3.08], [8.99, 1.37, 1.88]], "Si": [[0.27, 2.8, 0.78], [2.51, 5.25, 5.93], [9.04, 6.84, 6.49], [8.56, 0.59, 7.91], [8.21, 9.2, 1.47]]}}, "density": {"method": "It's an input.", "g_per_cm3": 2.48}, "pressure": {"method": "The static pressure at that density, in r²SCAN+rVV10 by our DFT code.", "known_error": "It was within 1.5 GPa of VASP's in 19 films. It depends on the quench, and isn't a prediction of a deposited film's stress.", "gpa": 2.5}, "thermal_conductivity": {"method": "Calculated by the harmonic theory of Allen and Feldman, in r²SCAN+rVV10 without spin, by our plane-wave PAW DFT code. That relaxed the cell's atoms again at its volume, to 0.003 eV/Å, and found its force constants by perturbation theory, at 500 eV and the k-point (¼, ¼, ¼). They were interpolated to 4×4×4 wavevectors, with the long-ranged forces of the Born charges. A mode's diffusivity sums its couplings to the others by the heat flux, and we gave that sum's delta function a Gaussian's standard deviation of 2.2 meV, which is four spacings of the lower half of the modes. The modes have Bose–Einstein statistics, and the structure is frozen at every temperature. Anharmonicity, the long free paths of sound waves, any electrons' heat and a film's interfaces are left out.", "known_error": "It failed its check, and can read far too low. For 17 films of silicon nitride, silicon and carbon at room temperature, it gave a median 0.7 of the measured value, and 0.4 to 1.0 for eight in ten. It told them apart no better than one constant does. Hydrogenated silicon came out at a third of the measured value, and a bulk diamond-like carbon at under a tenth. Three carbon films read 0.8 to 1.5 at room temperature, and 0.4 to 0.9 at 100 K.", "cautions": ["Some of these results are doubtful; see the notes after them."], "at_300_k_w_per_m_k": 1.43, "along_x_y_and_z_at_300_k_w_per_m_k": [1.45, 1.52, 1.33], "by_temperature_w_per_m_k": {"100 K": 0.429, "150 K": 0.739, "200 K": 1.02, "250 K": 1.25, "300 K": 1.43, "400 K": 1.7, "500 K": 1.87, "600 K": 1.98}, "notes_on_the_results": {"cautions": ["In this cell, halving or doubling the Gaussian changes the value at 100 K by 22%."]}}, "dielectric_response": {"method": "Perturbation theory in r²SCAN+rVV10 by our DFT code, on a shifted 2×2×2 mesh, with the ions' part from the harmonic modes at Γ. One soft mode can dominate that part in a cell.", "known_error": "These weren't checked against measurements, and defect levels in a quenched cell's gap can inflate them. In 16 cells the electronic constant was a median 7% above that of a method in VASP, and the static one 11%.", "electronic_dielectric_constant": 7.98, "static_dielectric_constant": 11.8, "mean_born_charges_e": {"B": 0.84, "H": -0.21, "N": -2.41, "Si": 3.36}}, "run_times": ["r²SCAN+rVV10 relaxation, perturbation theory with a field and Allen–Feldman sums in our DFT code (105 atoms): 276 s on 16 vCPUs (AMD EPYC)."]}